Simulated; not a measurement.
{"formula": "CdMn2Br6", "space_group": "C2/m", "property": "effective masses", "method": {"name": "r²SCAN+U+rVV10 without spin–orbit coupling or phonons, as the bare bands' conductivity masses, averaged over each edge's carriers at 300 K", "program": "The DFT code and BoltzTraP2 26.3.1", "known_error": "We have no test on magnets, whose masses depend strongly on the functional and the U."}, "notes": ["A carrier's mass is the harmonic mean over directions.", "The distance to the next band is the least at one k-point, among the states within 0.1 eV of the edge.", "The moments are held in their order, which a real crystal may have lost at 300 K. Another order, even of nearly the same energy, can halve or double a heavy mass.", "Values are capped at 50 mₑ. A heavier mass is only rough, and the interpolation's noise can make it far too light.", "These masses can depend strongly on the U, and with the same U two codes differed by a quarter in one of our tests. Real carriers in such a crystal may hop as small polarons, which are left out.", "The remaining notes are on the crystal's structure and ground state.", "In our tests on five chlorides and bromides, the gap in r²SCAN with a U was up to 1.5 eV too narrow.", "r²SCAN+U+rVV10 can choose the wrong magnetic order, or give one to a crystal that really has none."], "structure": {"cell": {"a": 16.861, "b": 3.9, "c": 7.738, "beta": 102.36}, "sites": [["Cd", "2a", 0, 0, 0], ["Mn", "4i", 0.3324, 0, 0.6653], ["Br", "4i", 0.1686, 0, 0.093], ["Br", "4i", 0.1687, 0, 0.5777], ["Br", "4i", 0.4966, 0, 0.745]], "relaxed_in": "r²SCAN+U+rVV10 (U = 1.7 eV on Mn)", "starting_structure": "a calculated one from the Alexandria database"}, "values": {"electron_mass_mₑ": 0.42, "electron_masses_by_direction_mₑ": {"at 8° from the normal to the ab plane": 0.37, "along b": 0.39, "at 8° from a": 0.55}, "electron_mass_within_layers_mₑ": 0.4, "electron_density_of_states_mass_mₑ": 0.41, "effective_density_of_conduction_states_at_300_K_per_cm3": 6.5e+18, "distance_to_the_next_conduction_band_of_its_spin_eV": 0.25, "hole_mass_mₑ": 1.9, "hole_masses_by_direction_mₑ": {"along b": 0.65, "along a": 24, "normal to the ab plane": "over 50"}, "hole_mass_within_layers_mₑ": 1.3, "hole_density_of_states_mass_mₑ": 5.2, "effective_density_of_valence_states_at_300_K_per_cm3": 3e+20, "distance_to_the_next_valence_band_of_its_spin_eV": 0.01}, "ground_state": {"method": "r²SCAN+U+rVV10", "program": "dft", "energy_above_hull_meV_per_atom": 2, "magnetic_order": "antiferromagnetic"}, "notes_on_the_results": {"notes": ["Holes: 0.65 mₑ along b, 23.9 along a and over 620 normal to the ab plane, with a harmonic mean of 1.90. Within the layers the mass runs from 0.65 mₑ along b to 52 at 22° from [101], with a harmonic mean of 1.29. Their density-of-states mass, with all bands and valleys, is 5.19 mₑ. At the edge's own wavevector, the next band of its spin lies 0.08 eV lower. Among the states within 0.1 eV of the edge, that vertical distance falls to about 0.01 eV.", "The magnetic cell is twice as large as the crystal's primitive cell. That folds the bands, so the next band can be the same one, brought from another wavevector."]}, "run_times": {"this_property": ["r²SCAN+U+rVV10 single point with band energies, 6 runs (18 atoms, 80 k-points, spin-polarised): from 13 s (bands at 43 k-points) to 2.2 min (bands at 320 k-points) on 16 vCPUs, summing to 6.2 min.", "BoltzTraP2, band interpolation and Boltzmann transport (18 atoms, 14 bands, 466 irreducible k-points): 8 s on 4 vCPUs (AMD EPYC).", "Together these used 1.7 vCPU-hours."]}}